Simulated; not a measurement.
{"formula": "C24H34N4NiS4", "space_group": "P-1", "property": "band gap", "method": {"name": "HSE06, without phonons or spin–orbit coupling, but for the values that name the coupling", "program": "dft", "known_error": ""}, "notes": ["Coordinates of k are in the reciprocal axes of the conventional cell."], "structure": {"cell": {"a": 6.554, "b": 10.244, "c": 10.429, "alpha": 77.07, "beta": 73.59, "gamma": 78.03}, "sites": [["N", "2i", 0.3394, 0.0861, 0.2259], ["N", "2i", 0.4619, 0.7855, 0.489], ["H", "2i", -0.0138, 0.5572, 0.2385], ["H", "2i", 0.092, 0.3127, 0.2292], ["H", "2i", 0.1236, 0.8175, 0.5601], ["H", "2i", 0.1617, -0.0034, 0.4118], ["H", "2i", 0.2081, 0.2921, 0.5554], ["H", "2i", 0.2257, 0.6838, 0.4643], ["H", "2i", 0.2653, 0.7033, 0.1905], ["H", "2i", 0.2577, 0.6624, 0.6319], ["H", "2i", 0.2432, 0.6407, 0.8783], ["H", "2i", 0.3736, 0.3982, 0.4286], ["H", "2i", 0.369, 0.3853, 0.6023], ["H", "2i", 0.3573, 0.1052, 0.6814], ["H", "2i", 0.3631, 0.8683, 0.7845], ["H", "2i", 0.378, 0.0727, 0.4196], ["H", "2i", 0.3482, 0.3961, 0.8688], ["H", "2i", 0.4427, 0.8254, 0.284], ["H", "2i", 0.4303, 0.8375, 0.9412], ["Ni", "1a", 0, 0, 0], ["C", "2i", 0.1553, 0.5139, 0.2141], ["C", "2i", 0.2146, 0.3762, 0.2089], ["C", "2i", 0.2185, 0.064, 0.153], ["C", "2i", 0.2563, 0.735, 0.5381], ["C", "2i", 0.3121, 0.5959, 0.1874], ["C", "2i", 0.3285, 0.0108, 0.3642], ["C", "2i", 0.363, 0.3287, 0.5252], ["C", "2i", 0.4308, 0.3198, 0.1773], ["C", "2i", 0.4122, 0.5973, 0.8503], ["C", "2i", 0.4769, 0.8747, 0.358], ["C", "2i", 0.4711, 0.4602, 0.8451], ["C", "2i", 0.4947, 0.8273, 0.8342], ["S", "2i", 0.0313, 0.9555, 0.2102], ["S", "2i", 0.227, 0.1352, 0.9868]], "relaxed_in": "r²SCAN+rVV10", "starting_structure": "a measured one from the Crystallography Open Database"}, "values": {"band_gap_eV": 3.61, "gap_type": "indirect, but nearly direct", "valence_top_at": "zone-boundary point k = (0.5, 0.5, 0.5)", "conduction_bottom_at": "Γ", "least_direct_gap_eV": 3.63, "least_direct_gap_at": "zone-boundary point k = (0.5, 0.5, 0.5)", "band_gap_with_spin_orbit_eV": 3.59}, "ground_state": {"method": "r²SCAN+rVV10", "program": "dft", "energy_above_hull_meV_per_atom": 161, "band_gap_eV": 1.84, "magnetic_order": "none"}, "notes_on_the_results": {"notes": ["The gap with spin–orbit coupling is HSE06's, less the 0.02 eV that the coupling takes from the gap in r²SCAN on this structure.", "The remaining notes are on the crystal's structure and ground state.", "Its volume ends 7% smaller and its cell's c ends 6% shorter than in the measured structure from which it began. The calculation leaves out thermal and zero-point expansion."]}, "run_times": {"this_property": ["HSE06 single point with band energies (67 atoms, 18 k-points, bands at 6 k-points): 23 s on 32 vCPUs (AMD EPYC).", "r²SCAN single point, 2 runs (67 atoms): 7 s (18 k-points) and 23 s (72 k-points) on 16 vCPUs (AMD EPYC).", "r²SCAN single point with band energies, 2 runs (67 atoms, 18 k-points): 15 s (bands at 47 k-points) and 25 s (bands at 76 k-points) on 16 vCPUs (AMD EPYC).", "r²SCAN+SOC single point with band energies (67 atoms, 18 k-points, with a search for the band edges over many further k-points): 32 s on 16 vCPUs (AMD EPYC).", "Together these used 39 vCPU-minutes.", "Of these, the runs added for a study of the band edges with spin–orbit coupling (methods run: r²SCAN, r²SCAN+SOC) used 27 vCPU-minutes.", "A calculation may also rest on runs that weren't added for it."]}}